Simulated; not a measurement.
{"material": "amorphous In₆₄Si₂₀Zn₁₆ oxide", "family": "amorphous oxide semiconductors", "design": {"base": "In", "second": "Si", "second_percent": 20, "third": "Zn", "third_percent": 16, "fourth": null, "fourth_percent": 0}, "nominal_atomic_percent": {"In": 25.4, "O": 60.32, "Si": 7.94, "Zn": 6.35}, "method": "The learned potential PET-MAD-S 1.6 cooled 6 melts of about 101 atoms (starting temperature 2900 to 3700 K) at 64 to 82 K/ps, with its pressure corrected to DFT's, to 45% of their starting temperature, and then to 300 K in a few ps. r²SCAN+rVV10 then relaxed each glass's atoms and volume at 0 K. Springs kept the hot anions from pairing. So fast a quench leaves more disorder than a real glass has, and the composition may really crystallise or unmix. VASP then calculated the cells in r²SCAN+rVV10 at one k-point, without spin. A cell counts as relaxed if no force is over 0.15 eV/Å. A learned potential proposes how the ions follow a strain or a field, and directions in which it slides are pinned. That can leave one cell's modulus a fifth too high. The moduli are Voigt's averages, an upper bound. Neighbours are counted within 1.32 times the cation's usual distance to its three nearest anions, and their means are over the cations. The mean bond length averages each kind of bond's median. The formation energy is from the elements' crystals and molecules, whose runs had their own cutoff and k-meshes, with no correction. The electrons' responses are plain r²SCAN's. ε∞ is from our DFT code, by perturbation theory on a 3×3×3 mesh, with the cells as VASP had relaxed them. The ions' part of κ is VASP's, with Born charges from a finite field at one k-point. The spectrum is VASP's, of independent electrons on a 3×3×3 mesh, with the empty bands raised by HSE06's shift. Tauc's line is fitted where α is 30,000 to 200,000 per cm, and no gap is given where it ends well below the cells' lowest transitions. The index is at 633 nm, from our DFT code's ε∞, with that spectrum's dispersion.", "check_against_measurements": {"summary": "Against measurements on dense films and bulk glasses of oxides and oxynitrides, this method's mean error, and its root-mean-square error in a change, were: density 1% low and 5% (45 cases); Young's modulus 18% low and 21% (29 cases); index 1% high and 3% (34 cases); dielectric constant κ 3% low and 37% (76 cases); Tauc gap 13% low and 23% (31 cases, and 1 with no value). Over amorphous materials of all sorts, they were 1% high and 2% for 50 bond lengths, and 1% high and 13% for 53 coordination numbers. No formation energy or thermal conductivity was compared. Those cases had ε∞ from VASP's finite field at one k-point, so the index and κ with our DFT code's ε∞ haven't been compared with measurements.", "properties": {"density": {"bar": "met", "least_change_taken_as_resolved": "12%"}, "Young's modulus": {"bar": "missed, with an error in a change of 21% (23% among films), against a bar of 11% and 64% for predicting no change", "least_change_taken_as_resolved": "26%"}, "refractive index": {"bar": "missed, with an error in a change of 4.1% among films, against a bar of 3.5% and 19% for predicting no change", "least_change_taken_as_resolved": "7%"}, "dielectric constant κ": {"bar": "missed, with an error in a change of 37% (45% among films), against a bar of 15% and 90% for predicting no change", "least_change_taken_as_resolved": "57%"}, "mean bond length": {"bar": "missed, with an error in a change of 2.7% among films, against a bar of 2% and 22% for predicting no change", "least_change_taken_as_resolved": "4%"}, "mean coordination number": {"bar": "missed, with an error in a change of 13% (15% among films), against a bar of 10% and 69% for predicting no change", "least_change_taken_as_resolved": "17%"}}}, "density_g_per_cm3": {"mean": 5.886, "standard_error": 0.068, "cells": 6}, "youngs_modulus_gpa": {"mean": 100.248, "standard_error": 5.84, "cells": 6}, "refractive_index": {"mean": 2.025, "standard_error": 0.011, "cells": 4}, "static_dielectric_constant": {"mean": 13.886, "standard_error": 0.635, "cells": 4}, "mean_coordination": {"mean": 5.154, "standard_error": 0.051, "cells": 6}, "mean_bond_length_angstrom": {"mean": 2.055, "standard_error": 0.003, "cells": 6}, "formation_energy_ev_per_atom": {"mean": -2.035, "standard_error": 0.006, "cells": 6}, "reuss_lower_bound_on_youngs_modulus_gpa": 84.444, "neighbours": {"In": {"O": {"number": 5.662, "median_distance_angstrom": 2.159}}, "O": {"In": {"number": 2.389, "median_distance_angstrom": 2.159}, "Si": {"number": 0.534, "median_distance_angstrom": 1.637}, "Zn": {"number": 0.466, "median_distance_angstrom": 2.002}}, "Si": {"O": {"number": 4.062, "median_distance_angstrom": 1.637}}, "Zn": {"O": {"number": 4.474, "median_distance_angstrom": 2.002}}}, "notes_on_the_results": {"remarks": ["HSE06's highest filled and lowest empty levels at Γ, which may be a defect's, lie 2.25, 2.64, 2.65, 2.56 eV apart in the cells. It puts the six levels on each side of the gap 1.15 eV further apart, on average, than r²SCAN does.", "No Tauc gap is given, since the fitted line ends below the cells' lowest transitions.", "The cells' own indices are 2.015, 2.058, 2.013, 2.015, and those cells' mean density is 5.914 g/cm³."]}, "run_times": ["r²SCAN response to a field in our DFT code, 4 runs (101 to 103 atoms): 25 to 34 s each on one H100."]}